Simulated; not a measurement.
{"property": "XPS core-level shifts at a defect", "host": "zinc-blende GaAs", "formula": "GaAs", "space_group": "F-43m", "defect": "an interstitial Pt", "symbol": "Pt_i(0)", "charge": 0, "series": ["Core-level shifts of the host's atoms around an interstitial guest in zinc-blende GaAs"], "method": "Every value is calculated by DFT, and not measured, in the plane-wave PAW program VASP 6.6.1. The cell has 216 sites, on a lattice from r²SCAN in our DFT code, with one mean-value k-point, a cutoff of 410 eV, a finer grid for the density than usual and the PAW files As_GW, Ga_GW and Pt. The Ga that gets a hole has Ga_d_GW instead, whose d shell is in the valence, both with the hole and without, but not in the relaxation or the table of atoms. The start is the lowest state of this charge in an earlier search of many sites, shapes and spins, in r²SCAN and HSE06. Its relaxation is in the meta-GGA r²SCAN, as a closed shell. That state's bonds, charges and core levels are used to choose at most three atoms, within 5.5 Å of the defect. On that structure, r²SCAN, the screened hybrid HSE06 and the GGA PBEsol give each one's binding energy as the difference of two total energies (ΔSCF), without and with a whole core hole. Its electron leaves the cell, the valence electrons relax, and the atoms and the other core electrons are held. The hole has no spin, and there is no spin–orbit coupling. Such an energy holds a constant of the PAW file, so only its shift is given, from a reference in the same supercell. Our own code aligns each cell with the perfect one by its far atoms' core levels, and takes out the potential of a charged defect's images, as Kumagai and Oba's point charges (Phys. Rev. B 89, 195205) in the crystal's calculated static permittivity. Bader charges are from critic2, with the smooth valence density summed in the whole density's basins, so they can differ from all-electron ones. The warm-ups start from neutral atoms' density, which in a charged cell draws a harmless warning from VASP's mixer (BRMIX).", "definitions": "A positive shift is to a higher binding energy. It's that between two peaks of one sample, with one Fermi level, in the limit of few defects. A defect that moves the Fermi level also moves all the peaks together, which isn't counted. A charged defect's own potential is counted, with no screening by free carriers or by a nearby defect of the other sign. The initial-state part is from the Kohn–Sham core level in the ground state, and the screening part is the rest, which is negative where the electrons screen the hole better than at the reference. The final state is the one that an SCF with a closed shell reached, and there are no satellites, widths or intensities. Few atoms lie beside a dilute defect, so a shift doesn't show that its peak could be seen. A small v is a vacancy.", "lab_check": "This method missed its lab check, whose mark was a mean miss of 25%. On 36 shifts of a host's atom with one or two known bonds changed, r²SCAN's mean miss was 0.63 eV, or 56% of the measured shifts' mean size (59% in HSE06 and 52% in PBEsol). Of the 34 that were measured at 0.3 eV or more, it gave 33 the right sign and 1 almost no shift, but it gave the smaller shift of Si–H in silicon the wrong sign. All are lines of O, C, Si, Ge or As, so no metal's line was checked, and none was measured at a lone defect in a bulk crystal. They are of the same bond at a surface, at an interface or in a film, where its strain, screening and charge differ. Our shift was too large in 13 of the 14 where our defect was charged (mostly O–H), and too small in 15 of the 22 where it was neutral. On 6 shifts between two forms of a guest, mostly in heavily doped or implanted samples, r²SCAN's mean miss was 2.55 eV (89%), with every sign right. Most of that miss is from two shifts in SiO₂ between forms of opposite charge, which it made about 2.5 times too large.", "known_error": "In our tests in r²SCAN, a cell about twice as large moved 35 shifts at 16 charged defects by a mean 0.02 eV (1.5% of their mean size) and at most 0.08, and 12 shifts at 6 neutral ones by a mean 0.04 eV (6%) and at most 0.15, at a deep defect in silicon. A cutoff of 600 eV with harder PAW files for the light elements moved 20 shifts by a mean 0.01 eV (0.7%). Like atoms' core levels in the perfect cells differ by up to 0.04 eV, and mostly by under 0.01, so a shift of under 0.1 eV means little. Searching 47 defects again, with three times the random moves, found a state that was over 0.1 eV lower at 5 of their 154 stable charges (3%), all in oxides.", "notes": ["Pt's own line isn't given, as this defect is the reference for Pt's other forms in this crystal.", "With one k-point, atoms that should be alike beside a deep defect in silicon can differ in their places and shifts, and the most shifted of them is the one given. This host's narrow gap probably gives it the same error.", "This PAW file for As freezes the shallow 3d shell that holds the hole, which can put its shifts off, above all beside O or F. "], "lines": [{"line": "Ga 2p", "atom": "Ga2", "which": "the Ga whose bonds the defect changes most, or one of several such, which is on or near a site of its own, 2.5 Å from the nearest part of the defect", "neighbours_in_r²SCAN": "4 As at 2.41 to 2.64 Å and 1 Pt at 2.46 Å", "Bader_charge_in_r²SCAN_e": 0.68, "against": "the line of Ga in the perfect crystal", "shift_eV": {"r²SCAN": -0.14, "HSE06": -0.12, "PBEsol": -0.13}, "agreement_between_methods": "The three methods agree on the sign. They span 0.02 eV, or 15% of their mean size.", "parts_in_r²SCAN_eV": {"initial_state": -0.08, "screening": -0.06}, "alignment_and_images_included_in_r²SCAN_eV": 0.04, "reference_sites_in_r²SCAN": [{"neighbours": "4 As at 2.45 Å", "Bader_charge_e": 0.67}]}, {"line": "As 3d", "atom": "As5", "which": "the As whose bonds the defect changes most, or one of several such, which is on or near a site of its own, 2.5 Å from the nearest part of the defect", "neighbours_in_r²SCAN": "4 Ga at 2.43 to 2.63 Å and 1 Pt at 2.51 Å", "Bader_charge_in_r²SCAN_e": -0.57, "against": "the line of As in the perfect crystal", "shift_eV": {"r²SCAN": -0.14, "HSE06": -0.15, "PBEsol": -0.13}, "agreement_between_methods": "The three methods agree on the sign. They span 0.02 eV, or 14% of their mean size.", "parts_in_r²SCAN_eV": {"initial_state": -0.02, "screening": -0.12}, "alignment_and_images_included_in_r²SCAN_eV": 0.04, "reference_sites_in_r²SCAN": [{"neighbours": "4 Ga at 2.45 Å", "Bader_charge_e": -0.67}]}], "structure_in_r²SCAN": {"shape": "One Pt lies between the sites, with 3 Ga at 2.46 to 2.50 Å and 3 As at 2.51 to 2.54 Å.", "largest_force_eV_per_Å": 0.03, "triplet_above_the_closed_shell_at_this_structure_and_k_point_eV": 1.36, "nearest_and_most_shifted_atoms": {"columns": "atom, x, y and z (Å from the defect's middle), Bader charge (e), and initial-state shift (eV; As 3d and Ga 2p) from its own site in the perfect crystal, or for one of the defect's own atoms from its reference. The initial-state shifts of Ga are rough here, with the d shell frozen, which has moved them by up to 0.6 eV, or more than their size", "rows": ["Pt1 0.000 0.000 0.000 -0.58 –", "Ga2 -0.718 -2.238 0.714 +0.68 -0.12", "Ga3 2.259 0.750 0.712 +0.68 -0.10", "Ga4 -0.721 0.757 -2.269 +0.68 -0.11", "As5 0.787 -0.737 2.265 -0.57 -0.02", "As6 -2.267 -0.722 -0.802 -0.57 +0.00", "As7 0.761 2.286 -0.789 -0.58 +0.01", "As8 -2.080 2.112 2.073 -0.65 +0.02", "Ga9 2.112 -2.081 -2.119 +0.68 +0.08", "Ga10 -0.680 0.718 3.548 +0.67 -0.09", "Ga11 -3.554 0.720 0.673 +0.67 -0.09", "Ga12 -0.685 3.585 0.675 +0.67 -0.08", "As13 0.730 -3.580 -0.738 -0.65 -0.03", "As14 3.606 -0.695 -0.737 -0.65 -0.02", "As15 0.729 -0.695 -3.612 -0.65 -0.02", "As16 -2.145 -3.561 2.134 -0.64 +0.08"]}, "primitive_cell_Å": ["2.8340 -2.8341 0.0000", "-2.8340 0.0000 -2.8340", "2.8340 2.8341 0.0000"], "supercell_matrix": [[3, 6, 3], [3, 0, 3], [3, 0, -3]], "nearest_image_Å": 17}, "run_times": ["r²SCAN relaxation in VASP, with core levels and a triplet's single point (217 atoms): 1,225 s on 16 vCPUs (Intel Xeon).", "r²SCAN relaxation of the perfect cell in VASP, with core levels (216 atoms): 655 s on 16 vCPUs (AMD EPYC).", "r²SCAN single point in VASP, and its Bader charges in critic2, 2 runs (216 to 217 atoms): 976 to 1,153 s each on 16 vCPUs (AMD EPYC).", "r²SCAN single points without a core hole and with each, in VASP, from a semilocal warm-up, 4 runs (216 to 217 atoms): 730 to 1,392 s each on 16 vCPUs (AMD EPYC).", "HSE06 single point without a core hole, in VASP, from a semilocal warm-up, 4 runs (216 to 217 atoms): 1,531 to 2,547 s each on 16 vCPUs (AMD EPYC, Intel Xeon).", "HSE06 single point with a core hole, in VASP, from a semilocal warm-up, 4 runs (216 to 217 atoms): 1,613 to 2,428 s each on 16 vCPUs (AMD EPYC, Intel Xeon).", "PBEsol single points without a core hole and with each, in VASP, from a semilocal warm-up, 4 runs (216 to 217 atoms): 491 to 630 s each on 16 vCPUs (AMD EPYC, Intel Xeon).", "PBEsol single point without a core hole, in VASP, from a semilocal warm-up (216 atoms): 140 s on 16 vCPUs (Intel Xeon)."]}